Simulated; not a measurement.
{"formula": "UTcS3", "space_group": "Pnma", "property": "magnetic ground state among collinear orders", "method": {"name": "r²SCAN", "program": "dft", "known_error": "On compounds of Ce, Yb and the actinides in our tests, it told rightly whether a magnet has a net moment or is an antiferromagnet in 29 of 41, and gave moments to 30 of 43 that have no magnetic order. Its competing phases and elements may have used any of our builds. Put on one zero, their energies agreed within 0.13 meV per atom in nine of ten, but about one magnetic run in fifty ended in another state."}, "notes": ["The moments are spins alone, and a site's is that within a sphere whose radius is about 0.4 of its atom's shortest bond.", "A label such as S1 counts that element's sites, in the structure's order.", "The values with spin–orbit coupling rest on a further run, with no atom moved and the spins started along c. All the others leave it out. A small change in an actinide's spin doesn't show that the coupling matters little.", "The polarisation is averaged over about 0.1 eV.", "A partly filled 5f shell has several states in r²SCAN, and a calculation can end in one that is up to 0.1 eV per atom above the lowest, with another gap and another ranking of the magnetic orders.", "The moments on uranium are the spins alone, without the orbital moment, which opposes the spin and is usually as large or larger. The real moments on uranium, and their order, may be quite different, or they may vanish.", "r²SCAN can give a metal moments that are too large, or that the real one lacks, and can choose the wrong order."], "caution": "Some of these results are doubtful; see the notes after them.", "values": {"magnetic_order": "ferrimagnetic", "kind_of_order_is_decided_in_this_method": true, "net_moment_μB_per_formula_unit": 1.0, "magnetisation_T": 0.13, "site_moments_μB": {"U": 1.94, "Tc": -0.77, "S1": -0.09, "S2": -0.07}, "spin_polarisation_at_fermi_level_percent": 100, "whole_band_gap_of_the_insulating_spin_eV": 1.12, "with_spin_orbit": {"sizes_of_spin_moments_μB": {"U": 1.77, "Tc": 0.71}, "net_spin_moment_μB_per_formula_unit": 0.9}, "without_it_on_the_same_k_points": {"sizes_of_spin_moments_μB": {"U": 1.94, "Tc": 0.77}, "net_spin_moment_μB_per_formula_unit": 1.0}, "list_of_orders": [{"order": "the ground state's order (spins opposed in all of the Tc–U pairs at 3.47 Å, all at 3.56 Å, none of the U–U pairs at 4.14 Å, none of the Tc–Tc pairs at 4.44 Å, none at 4.59 Å and all of the Tc–U pairs at 4.85 Å)", "energy_meV_per_magnetic_atom": 0}, {"order": "spins opposed in 3/4 of the Tc–U pairs at 3.47 Å, 3/4 at 3.56 Å, half of the U–U pairs at 4.14 Å, none of the Tc–Tc pairs at 4.44 Å, none at 4.59 Å and 3/4 of the Tc–U pairs at 4.85 Å", "energy_meV_per_magnetic_atom": 11.0}, {"order": "spins opposed in half of the Tc–U pairs at 3.47 Å, half at 3.56 Å, none of the U–U pairs at 4.14 Å, all of the Tc–Tc pairs at 4.44 Å, none at 4.59 Å and half of the Tc–U pairs at 4.85 Å", "energy_meV_per_magnetic_atom": 17.7}, {"order": "the ground state's order (spins opposed in all of the Tc–U pairs at 3.47 Å, all at 3.56 Å, none of the U–U pairs at 4.14 Å, none of the Tc–Tc pairs at 4.44 Å, none at 4.59 Å and all of the Tc–U pairs at 4.85 Å) with another filling of the orbitals", "energy_meV_per_magnetic_atom": 25}, {"order": "spins opposed in half of the Tc–U pairs at 3.47 Å, half at 3.56 Å, all of the U–U pairs at 4.14 Å, all of the Tc–Tc pairs at 4.44 Å, none at 4.59 Å and half of the Tc–U pairs at 4.85 Å (0.6 μB on Tc)", "energy_meV_per_magnetic_atom": 28}]}, "structure": {"cell": {"a": 7.058, "b": 8.88, "c": 5.882}, "sites": [["U", "4c", 0.1088, 0.25, 0.4334], ["Tc", "4a", 0, 0, 0], ["S", "4c", 0.4503, 0.25, 0.6443], ["S", "8d", 0.1861, 0.5578, 0.6529]], "relaxed_in": "r²SCAN", "starting_structure": "a guess, made by putting other elements into another crystal's structure, and relaxing or resizing it with learned potentials"}, "ground_state": {"method": "r²SCAN", "program": "dft", "energy_above_hull_meV_per_atom": 35}, "notes_on_the_results": {"notes": ["By their coarse meshes of k-points, the list's energies can be several meV off.", "Spins are opposed in all of the Tc–U pairs at 3.47 Å and in all at 3.56 Å. The pairs that S bridges at over 140° are U–S–U at 5.13 Å (141°) and 5.69 Å (153°), all parallel.", "This is the lowest state found from 38 collinear starts. The list's distances and energies, per U or Tc atom, are from rougher runs with fewer k-points, on the structure relaxed from parallel spins. Some spins of a parallel start turned over by themselves, so there is no relaxed parallel state to compare with. The list leaves out further states, from +19.1 up.", "It is a half-metal, with its gap in the minority spin. r²SCAN puts the filled 5f levels of uranium too high and the empty ones too low, which can close a gap, and then makes its magnetic order and spin polarisation unreliable."]}}